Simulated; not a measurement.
{"formula": "Sr2Cu5Al5", "space_group": "Pmmm", "property": "optical response and colour of a metal", "method": {"name": "r²SCAN", "program": "dft", "known_error": "In our tests on 21 metals, its reflectance near 633 nm missed the measured one by 4 percentage points in the median, but by 19 to 28 in copper, TiN and AuAl₂, and in an earlier test by 38 in VN."}, "notes": ["The spectrum is that of independent particles, without local fields or spin–orbit coupling. The free electrons' damping isn't calculated, but taken as 0.1 eV. The transitions between bands are smeared by 0.1 eV, and their lifetimes, which would smooth peaks and dips, are left out.", "A reflectance is a flat surface's at normal incidence, and the colour is that of its mirror reflection in daylight. They and ε are means over polarisations. The film is free-standing and has that mean ε, and the sunlight is AM1.5G. The sphere is far smaller than the wavelength, and a value for a range is a mean over photon energy.", "r²SCAN puts the filled d bands of Cu too high, so any transitions from them begin too low, in a true metal by some tenths of an eV.", "The lowest plasmon is taken as the first energy at which ε₁ rises through zero with an ε₂ under 2, or under 5 if that zero is sharp. The strongest peak of energy loss can lie far higher. Over 8 eV ε₁ often grazes zero, so the plasmon can be many eV wide, and another zero could have counted. Its energy hasn't been tested against measurement."], "values": {"unscreened_plasma_energy_of_free_electrons_eV": 5.15, "least_unscreened_plasma_energy_over_polarisations_eV": 4.72, "polarisation_of_plasmon_and_onset": "along a", "lowest_plasmon_eV": 13.38, "interband_onset_eV": null, "reflectance_percent": {"450 nm": 58, "550 nm": 60, "633 nm": 59, "650 nm": 59}, "permittivity_at_633_nm": {"ε1": -4.4, "ε2": 20}, "interband_ε2": {"0.5 eV": 85, "0.75 eV": 31, "1 eV": 12, "1.25 eV": 14, "1.5 eV": 18, "2 eV": 20, "3 eV": 11, "5 eV": 6.5}, "plasmonic_quality_−ε1/ε2_at_633_nm": 0.22, "colour_CIELAB": {"L*": 81, "a*": 0, "b*": 1, "C*": 1}, "sunlight_absorbed_by_an_opaque_piece_percent": 35, "daylight_through_a_10_nm_film_percent": 24, "width_of_hyperbolic_range_eV": 0.0, "absorption_of_a_small_sphere_in_water_um2_per_um3": {"400 to 700 nm": 18, "700 to 1350 nm": 6.6}, "mean_interband_ε2_from_800_to_2500_nm": 26}, "structure": {"cell": {"a": 4.115, "b": 5.442, "c": 9.38}, "sites": [["Sr", "1a", 0, 0, 0], ["Sr", "1g", 0, 0.5, 0.5], ["Cu", "1d", 0.5, 0, 0.5], ["Cu", "2q", 0, 0, 0.3385], ["Cu", "2r", 0, 0.5, 0.1684], ["Al", "1f", 0.5, 0.5, 0], ["Al", "4v", 0.5, 0.249, 0.2579]], "relaxed_in": "r²SCAN", "starting_structure": "a calculated one from the Alexandria database"}, "ground_state": {"method": "r²SCAN", "program": "dft", "energy_above_hull_meV_per_atom": 48, "magnetic_order": "none"}, "notes_on_the_results": {"notes": ["The free electrons' plasma energy is 5.15 eV (5.8 along a, 4.9 along b and 4.7 along c). The plasmon is given for light polarised along a, where the crystal conducts best. That polarisation's ε₁ first rises through zero at 1.46 eV, but with an ε₂ of 13 that is too damped to count as a plasmon. The lowest zero that is sharp, or has little loss, is the plasmon at 13.38 eV.", "Up to 8 eV, the mean ε₂ of the transitions between bands has a local peak of 21 at 1.8 eV. For light polarised along a, the ε₂ of the transitions between bands is already over 1 at 0.3 eV, the lowest energy that is looked at, so no onset is given. A clear window, in which it stays under 1 just above the plasmon, is looked for only where the plasmon lies under 5 eV.", "At 633 nm, depending on the polarisation, it reflects 57% along a, 61% along b and 59% along c, a contrast of 4 points.", "The absorption of a small sphere of it in water has no strong, clear peak between 0.5 and 5 eV, but rises to 83 μm² per μm³ by 5 eV. The sphere's plasmon needs ε₁ near −3.5 and a small ε₂.", "From 1.46 eV to 1.87 eV, ε₁ is negative for one polarisation and positive for another. But to count as hyperbolic it has to be larger in size than ε₂ in both, and no such range is 0.05 eV wide. Within that stretch it comes nearest at 1.64 eV, where ε is 4.3 + 18i along a, −3.1 + 22i along b and −7.4 + 19i along c."]}, "run_times": {"this_property": ["r²SCAN single point with independent-particle optics (12 atoms, 288 k-points, 144-point k-mesh for the optics, 139 bands, k·p interpolation between the k-points): 2.4 min on 4 vCPUs (Intel Xeon)."]}}